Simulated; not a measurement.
{"formula": "Tl5AsS4Cl2", "space_group": "Amm2", "property": "effective masses", "method": {"name": "r²SCAN+rVV10 without spin–orbit coupling or phonons, as the bare bands' conductivity masses, averaged over each edge's carriers at 300 K", "program": "The DFT code and BoltzTraP2 26.3.1", "known_error": "In our tests against HSE06 with spin–orbit coupling, r²SCAN's mean masses were 8% off for the electrons of 12 semiconductors and 13% off for the holes of nine, which were mostly too light."}, "notes": ["A carrier's mass is the harmonic mean over directions.", "The distance to the next band is the least at one k-point, among the states within 0.1 eV of the edge.", "Spin–orbit coupling on its heavy atoms can change the masses markedly.", "Coordinates of k are in the reciprocal axes of the conventional cell.", "The remaining notes are on the crystal's structure and ground state.", "Without spin–orbit coupling, the gap in r²SCAN+rVV10 of a halide of Tl or Pb is typically about 10% too narrow."], "caution": "The crystal's structure or ground state is in some doubt; see the notes after the results.", "structure": {"cell": {"a": 9.625, "b": 9.601, "c": 7.545}, "sites": [["Tl", "2a", 0, 0, 0], ["Tl", "8f", 0.256, 0.184, 0.4121], ["As", "2b", 0.5, 0, 0.8588], ["S", "4c", 0.3125, 0, 0.0223], ["S", "4e", 0.5, 0.1874, 0.6984], ["Cl", "4d", 0, 0.197, 0.6921]], "relaxed_in": "r²SCAN+rVV10", "starting_structure": "a calculated one from the Alexandria database"}, "values": {"electron_mass_mₑ": 0.41, "electron_masses_by_direction_mₑ": {"along a": 0.23, "along b": 0.41, "along c": 1.7}, "electron_density_of_states_mass_mₑ": 0.8, "effective_density_of_conduction_states_at_300_K_per_cm3": 1.8e+19, "conduction_bottom_at": "near k = (0.5, 0, 0.58)", "distance_to_the_next_conduction_band_eV": 0.65, "hole_mass_mₑ": 0.71, "hole_masses_by_direction_mₑ": {"along a": 0.47, "along b": 0.83, "along c": 1.1}, "hole_density_of_states_mass_mₑ": 0.76, "effective_density_of_valence_states_at_300_K_per_cm3": 1.7e+19, "valence_top_at": "zone-boundary point k = (0, 1, 0)", "distance_to_the_next_valence_band_eV": 0.3}, "ground_state": {"method": "r²SCAN+rVV10", "program": "dft", "energy_above_hull_meV_per_atom": 42, "magnetic_order": "none"}, "notes_on_the_results": {"notes": ["The remaining notes are on the crystal's structure and ground state.", "The crystal's relaxation moved far from the starting structure."]}, "run_times": {"this_property": ["r²SCAN+rVV10 single point with band energies, 6 runs (12 atoms, 32 k-points): from 12 s (bands at 32 k-points) to 50 s (bands at 320 k-points) on 16 vCPUs (Intel Xeon), summing to 3.0 min.", "r²SCAN+rVV10 single point with band energies (12 atoms, 32 k-points, bands at 1 k-point): 15 s on 4 vCPUs (Intel Xeon).", "BoltzTraP2, band interpolation and Boltzmann transport (12 atoms, 3 bands, 701 irreducible k-points): 13 s on 4 vCPUs (Intel Xeon).", "Together these used 49 vCPU-minutes."]}}